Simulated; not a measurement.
{"property": "core-level binding energies and their shifts (XPS)", "surface": "Ir(111), with a quarter layer of O in fcc hollows (2×2)", "species": "GeH4 (germane), after a reaction on the surface. It is split into GeH2 (bonded to the surface's Ir) and 2 × H (bonded to the surface's Ir). Within the adsorbate 2 Ge–H bonds opened.", "structure_from": "r²SCAN+rVV10 in our DFT code relaxed it, after a search with a learned potential. That search was for the whole adsorbate and met this product on the way, so other products may lie lower, and the barrier to it wasn't calculated. In that functional it lies at -2.55 eV from the clean slab and the free adsorbate.", "series": ["Core levels of the products of the adsorption of the hydrides of Ge, As, Se and Br on Ir(111), with a quarter layer of O in fcc hollows (2×2), changing the element", "Core levels of the products of the adsorption of the compounds MH4 on Ir(111), with a quarter layer of O in fcc hollows (2×2), changing the central atom M", "Core levels of the products of the adsorption of GeH4 on metals with adsorbed O, changing the metal, with its usual cover of O"], "slab": "The slab was cut from the bulk crystal, with 4 atomic layers. The lowest 2 are held at the bulk's places. Here its cell has 64 Ir, 4 O, Ge and 4 H in all, on 1.02 nm², which makes 0.98 of the added species per nm².", "definition": "A binding energy is the energy that takes one electron out of that atom's core shell, with the other electrons relaxed and the nuclei held, as in the main line of an X-ray photoelectron spectrum (XPS). It counts from the Fermi level. For a shift from a gas, the clean face's work function is added. A shift is this line less the other, so that a positive one is a higher binding energy. Its initial-state part is the change in the depth of the shell's Kohn–Sham level without a hole, and its final-state part is the rest, which is negative where the hole is better screened. Satellites, multiplets and vibrations are left out.", "method": "Plane-wave PAW DFT in VASP 6.6.1, in r²SCAN, RPBE and PBEsol, all on that one structure, with a cutoff of 450 eV, real-space projectors, Gaussian smearing of 0.15 eV, a shifted 3×3 mesh, and the Coulomb kernel cut off across the vacuum. The PAW files are Ir, O, Ge_d and H. Each energy is the difference of two self-consistent total energies, with and without the hole (ΔSCF). The hole is spherical and has no spin, and the rest of the core is frozen. The runs have no spin. The electron goes to the Fermi level. Our own classical correction, for a charge and its mirror image with the calculated dipole, takes out the repulsion of the hole's periodic images. Ge's 3d shell is in the valence, so a hole in its 3p shell stands in for one in 3d. Charges are Bader's, from critic2, and count the hole's own. They're only a rough guide to a shift, since a hole makes its atom's basin swell, and the border between two atoms of one element moves easily. So a species' gain of Bader electrons overstates what the hole draws from the slab, most of all where its atom is bonded to the surface. A bond here is a distance within about 0.4 Å of the sum of two covalent radii.", "scale": "The calculation gives only differences, so each functional is made to match one measured line of each element, which no shift depends on: Ge 3d5/2 at 36.85 eV in GeH4 gas (our estimate from the unresolved doublet's 36.9 eV in Perry and Jolly, 1973, on a later calibration); Ir 4f7/2 at 60.8 eV from the Fermi level in iridium (as given by the X-Ray Data Booklet).", "known_errors": "Our lab check was on faces of metals, clean and with atoms or small molecules. r²SCAN missed 19 measured shifts of the substrate's own top atoms by 0.07 eV on average, or 20% of their mean size (RPBE by 0.06 eV and PBEsol by 0.06 eV), and by 0.1 at most, and had the right sign in 15 of the 15 of 0.2 eV or more. It missed 34 binding energies by 0.20 eV on average, or 0.05% (RPBE by 0.26 eV and PBEsol by 0.27 eV), and by 0.7 at most. In a change of those from one species or surface to another it missed by 0.29 eV, or 23% of the changes' mean size. That met our own marks. It had no case like this one, with such a species on this sort of substrate, so these values' errors may be larger. On the molecules by which we chose the PAW files, r²SCAN's shifts differed on average from those of all-electron PySCF, whose whole core relaxes, by 0.04 eV for Ge (1%; 5 molecules; 0.10 eV in the final-state part alone). No all-electron calculation has tested the frozen core of Ir. In tests on Al, Cu or Ru, a line moved by 0.02 eV on average and 0.07 at most with the holes twice as far apart, at the same coverage (6 holes, in PBEsol); by 0.01 eV on average and 0.02 at most with a finer k-mesh (6 holes, in PBEsol); by 0.04 eV on average and 0.14 at most with a cutoff of 600 eV and exact projectors (6 holes, in r²SCAN). At the top of a tall species the holes' distance moved one by 0.11 eV. No thicker slab of a metal was tested. No shift of a surface species from a free molecule was checked against measurements, and such a one also has the error of the face's vacuum level. The lines are for this coverage, and include the field of the species in the other cells. In three PBEsol tests outside metals, a quarter of the coverage moved a line by 0.14 to 0.37 eV, or 14 to 27% of the species' change to the vacuum level. A line also depends on its structure: bonds 0.02 Å shorter moved one molecule's Hf 4f by 0.22 eV.", "substrate": {"about": "Its own lines are of a hole in a supercell of 64 atoms of the bulk crystal, at the slab's calculated lattice. The scales' crystals have lattices of their own, so even a pure metal's line can differ a little from the one that sets its scale.", "binding_energy_eV": {"Ir 4f7/2": {"r²SCAN": 60.81, "RPBE": 60.81, "PBEsol": 60.81}}, "clean_face's_work_function_eV": {"r²SCAN": 5.71, "RPBE": 5.47, "PBEsol": 5.73}, "work_function_with_the_species_in_r²SCAN_eV": 5.41}, "lines": [{"line": "Ge 3d5/2", "atom": "Ge1", "which_is": "Ge in GeH2, bonded to 2 H, and to 2 Ir of the surface", "atoms_like_it_with_itself": 1, "bond_lengths_ang": {"H": [1.53, 1.53], "surface Ir": [2.44, 2.44]}, "height_over_the_clean_face's_outermost_heavy_atom_ang": 0.9, "binding_energy_eV": {"r²SCAN": 29.01, "RPBE": 29.15, "PBEsol": 29.12}, "shifts": [{"from": "free GeH4's Ge bonded to 4 H", "eV": {"r²SCAN": -2.13, "RPBE": -2.23, "PBEsol": -1.99}, "initial-state_part_in_r²SCAN_eV": 1.45, "final-state_part_in_r²SCAN_eV": -3.58}], "in_r²SCAN": {"bader_charge_without_and_with_the_hole_e": [1.03, 0.77], "species'_gain_of_bader_electrons_with_the_hole": 1.07, "correction_for_the_hole's_images_already_included_eV": -0.01}}, {"line": "Ir 4f7/2", "atom": "Ir2", "which_is": "surface Ir bonded to O and 9 Ir, and to Ge of the species", "atoms_like_it_with_itself": 2, "bond_lengths_ang": {"O": [2.06], "Ir": "2.65 to 2.84", "species Ge": [2.44]}, "height_over_the_clean_face's_outermost_heavy_atom_ang": -1.1, "binding_energy_eV": {"r²SCAN": 60.8, "RPBE": 60.79, "PBEsol": 60.79}, "shifts": [{"from": "the substrate's own line", "eV": {"r²SCAN": -0.01, "RPBE": -0.02, "PBEsol": -0.02}, "initial-state_part_in_r²SCAN_eV": -0.18, "final-state_part_in_r²SCAN_eV": 0.17}], "in_r²SCAN": {"bader_charge_without_and_with_the_hole_e": [0.07, -0.08], "correction_for_the_hole's_images_already_included_eV": 0.0}}, {"line": "Ir 4f7/2", "atom": "Ir3", "which_is": "surface Ir bonded to H and 9 Ir", "atoms_like_it_with_itself": 2, "bond_lengths_ang": {"H": [1.59], "Ir": "2.70 to 2.73"}, "height_over_the_clean_face's_outermost_heavy_atom_ang": -1.2, "binding_energy_eV": {"r²SCAN": 60.41, "RPBE": 60.42, "PBEsol": 60.4}, "shifts": [{"from": "the substrate's own line", "eV": {"r²SCAN": -0.4, "RPBE": -0.39, "PBEsol": -0.41}, "initial-state_part_in_r²SCAN_eV": -0.59, "final-state_part_in_r²SCAN_eV": 0.19}], "in_r²SCAN": {"bader_charge_without_and_with_the_hole_e": [-0.01, -0.2], "correction_for_the_hole's_images_already_included_eV": 0.0}}], "agreement_of_the_functionals": {"shifts_whose_sign_they_agree_on": 2, "shifts_whose_sign_they_disagree_on": 0, "other_shifts_within_0.1_eV_of_zero_in_one_or_more": 1, "their_mean_span": "0.09 eV, or 10% of the shifts' mean size"}, "clean_face's_top_atoms'_binding_energies_in_r²SCAN_eV": ["Ir bonded to O and 9 Ir, 1.2 Å deep: 60.71", "Ir bonded to 9 Ir, 1.3 Å deep: 60.08", "Ir bonded to 12 Ir, 3.4 Å deep: 60.88"], "structure": {"about": "In Å, with z along the outward normal. The atoms with lines are numbered, and the rest of the species and the slab's nearest atoms follow.", "cell_ang": [[10.844, 0.0, 0.0], [-5.422, 9.391, 0.0], [0.0, 0.0, 20.0]], "atoms": ["Ge1 0.00 0.00 0.00", "Ir2 -0.76 -1.09 -2.04", "Ir3 0.54 -3.46 -2.14", "H 1.07 -0.62 0.90", "H -1.11 0.64 0.84", "H 0.53 -3.48 -0.55", "O -2.26 -1.93 -0.91", "Ir 0.56 1.20 -2.04", "Ir 1.90 -1.10 -2.17", "Ir -0.88 -5.75 -2.15", "Ir 0.54 -5.00 -4.37", "Ir 3.25 -3.50 -2.13", "Ir 1.96 -5.76 -2.14", "Ir 1.88 -2.65 -4.37", "Ir -0.81 -2.66 -4.37", "Ir -2.18 -3.51 -2.14", "Ir 0.53 -0.31 -4.32", "Ir -2.18 1.26 -2.20", "Ir -2.16 -0.31 -4.37", "Ir -3.60 -1.06 -2.13", "O 0.55 2.92 -0.91", "O 3.29 -1.90 -0.89", "H 3.28 1.28 -0.55", "O 0.54 -6.57 -0.94"]}, "run_times": ["the ground state of a slab in VASP, in PBEsol and then RPBE and then r²SCAN (73 atoms): 1,903 s on 16 vCPUs (AMD EPYC).", "a core hole of a slab in VASP, in PBEsol and then RPBE and then r²SCAN, 3 runs (73 atoms): 2,042 to 2,640 s each on 16 vCPUs (AMD EPYC)."]}